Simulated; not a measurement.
{"formula": "KNaTeCl6", "space_group": "P312", "property": "effective masses", "method": {"name": "r²SCAN+rVV10 without spin–orbit coupling or phonons, as the bare bands' conductivity masses, averaged over each edge's carriers at 300 K", "program": "The DFT code and BoltzTraP2 26.3.1", "known_error": "We have no test on bands as narrow as its holes', whose masses depend strongly on the functional, and whose real carriers often hop as small polarons, while in our tests the electrons' masses of 12 semiconductors were 8% off HSE06's."}, "notes": ["A carrier's mass is the harmonic mean over directions.", "The distance to the next band is the least at one k-point, among the states within 0.1 eV of the edge.", "Spin–orbit coupling on its heavy atoms can change the masses markedly.", "Coordinates of k are in the reciprocal axes of the conventional cell.", "The remaining notes are on the crystal's structure and ground state.", "The gap of a halide in r²SCAN+rVV10 is typically 25 to 35% too narrow, by our tests.", "With spin–orbit coupling a gap in r²SCAN+rVV10 is usually too narrow, so it needn't be nearer the real one than the gap without."], "values": {"electron_mass_mₑ": 2.0, "electron_masses_by_direction_mₑ": {"in the ab plane": 2.7, "along c": 1.4}, "electron_density_of_states_mass_mₑ": 3.6, "effective_density_of_conduction_states_at_300_K_per_cm3": 1.7e+20, "conduction_bottom_at": "near k = (0.33, 0.33, 0.24)", "distance_to_the_next_conduction_band_eV": 0.12, "hole_mass_mₑ": 6.0, "hole_masses_by_direction_mₑ": {"in the ab plane": 10, "along c": 3.3}, "hole_density_of_states_mass_mₑ": 5.9, "effective_density_of_valence_states_at_300_K_per_cm3": 3.6e+20, "valence_top_at": "A", "distance_to_the_next_valence_band_eV": 0.81}, "structure": {"cell": {"a": 6.933, "c": 6.478}, "sites": [["K", "1a", 0, 0, 0], ["Na", "1d", "1/3", "2/3", 0.5], ["Te", "1f", "2/3", "1/3", 0.5], ["Cl", "6l", 0.3772, 0.0222, 0.7282]], "relaxed_in": "r²SCAN+rVV10", "starting_structure": "a calculated one from the Alexandria database"}, "ground_state": {"method": "r²SCAN+rVV10", "program": "dft", "energy_above_hull_meV_per_atom": 28, "magnetic_order": "none"}, "run_times": {"this_property": ["r²SCAN+rVV10 single point with band energies, 2 runs (9 atoms, 4×4×4 k-mesh): 21 s (bands at 37 k-points) and 39 s (bands at 51 k-points) on 4 vCPUs (Intel Xeon).", "r²SCAN+rVV10 single point with band energies, 3 runs (9 atoms, 4×4×4 k-mesh): from 10 s (bands at 320 k-points) to 28 s (bands at 185 k-points) on 16 vCPUs, summing to 61 s.", "BoltzTraP2, band interpolation and Boltzmann transport (9 atoms, 4 bands, 241 irreducible k-points): 4 s on 4 vCPUs (AMD EPYC).", "Together these used 21 vCPU-minutes."]}}